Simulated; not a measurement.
{"formula": "LaGa4Al", "space_group": "Cmcm", "property": "plasma frequency and Fermi velocity", "method": {"name": "r²SCAN", "program": "The DFT code and BoltzTraP2 26.3.1", "known_error": "In our tests on 28 metals, its plasma frequencies missed the measured ones by 13% in the median and were mostly too high, most of all in the magnets Fe and FeSn, at 1.7 and 2.6 times the measured."}, "notes": ["BoltzTraP2 interpolated the bands from 1026 irreducible k-points. The sums over the Fermi surface are at 300 K, without spin–orbit coupling. The plasma frequency is Drude's, unscreened. All electrons are taken to have one mean free path λ, which isn't calculated. Correlations that make electrons heavier are left out."], "values": {"plasma_frequency_eV": 5.26, "rms_fermi_velocity_1e5_m_per_s": 7.48, "resistivity_times_mean_free_path_1e-16_ohm_m2": 14.3, "lowest_plasma_frequency_eV": 4.99, "highest_plasma_frequency_eV": 5.74, "resistivity_times_mean_free_path_along_best_axis_1e-16_ohm_m2": 12.4, "resistivity_times_mean_free_path_along_worst_axis_1e-16_ohm_m2": 15.7}, "structure": {"cell": {"a": 4.452, "b": 16.625, "c": 6.56}, "sites": [["La", "4c", 0, 0.3869, 0.25], ["Ga", "4a", 0, 0, 0], ["Ga", "4c", 0, 0.569, 0.25], ["Ga", "8f", 0, 0.1725, 0.0565], ["Al", "4c", 0, 0.7246, 0.25]], "relaxed_in": "r²SCAN", "starting_structure": "a calculated one from the Alexandria database"}, "ground_state": {"method": "r²SCAN", "program": "dft", "energy_above_hull_meV_per_atom": 119, "magnetic_order": "none"}, "notes_on_the_results": {"notes": ["The plasma frequency is 5.74 eV along a, 5.02 along c and 4.99 along b, with a root mean square of 5.26. On their own k-mesh, these sums have 0.38 states per eV and atom at the Fermi level.", "The resistivity times λ is 12.4 × 10⁻¹⁶ Ω m² along a, 15.4 along c and 15.7 along b, with a harmonic mean of 14.3."]}, "run_times": {"this_property": ["r²SCAN single point with band energies, 7 runs (12 atoms, 200 k-points): from 5 s (bands at 80 k-points) to 40 s (bands at 1,026 k-points) on 16 vCPUs, summing to 2.0 min.", "BoltzTraP2, band interpolation and Boltzmann transport, 4 runs (12 atoms): from 6 s (7 bands, 396 irreducible k-points) to 11 s (7 bands, 1,026 irreducible k-points) on 4 vCPUs (AMD EPYC), summing to 35 s.", "Together these used 35 vCPU-minutes."]}}